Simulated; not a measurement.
{"formula": "Pd3InAl2", "space_group": "P4/mmm", "property": "relaxed structure and formation energy", "method": {"name": "r²SCAN", "program": "dft", "known_error": "On alloys and other crystals with few anions or none in our tests, it missed measured formation enthalpies by 0.05 eV per atom and volumes by 1.5% on average. Its competing phases and elements may have used any of our builds. Put on one zero, their energies agreed within 0.13 meV per atom in nine of ten, but about one magnetic run in fifty ended in another state."}, "notes": ["A learned potential took the relaxation's first steps, and DFT finished it. No distortion of lower symmetry was looked for, except any that an order of spins or orbitals brings, so the crystal may be unstable against one.", "The hull is built from a list of measured and predicted phases of these elements, in the same method. Most of those were relaxed by a learned potential and then loosely by DFT, which in a few left the potential's cell as it was.", "In our tests the cohesive energies of 22 transition metals missed by 0.4 eV per atom on average, and a compound carries its elements' errors in proportion.", "The states at the Fermi level are averaged over about 0.1 eV.", "A label such as Pd1 counts that element's sites, in the structure's order.", "The formation energy is relative to fcc Pd (ferromagnetic in r²SCAN, unlike the real metal; the moments lower that metal by about 10 meV per Pd atom), tetragonal In and fcc Al.", "Our list of phases has no other structure of this formula, so none was compared."], "values": {"formation_energy_eV_per_atom": -0.792, "energy_above_hull_meV_per_atom": 17, "cohesive_energy_eV_per_atom": 4.44, "band_gap_eV": 0.0, "states_at_fermi_level_per_eV_per_atom": 0.25, "unenhanced_sommerfeld_coefficient_mJ_per_K2_per_mol_of_atoms": 0.6, "density_g_per_cm3": 8.83, "volume_Å3_per_atom": 15.3, "magnetic_order": "none", "dimensions_of_bonding": 3, "is_polar": false, "nearest_neighbours_Å": {"Pd–Al": 2.6, "Pd–In": 2.89}, "neighbours": {"Pd1": "8 Al at 2.66 Å and 6 Pd (2 at 2.91 and 4 at 3.09 Å)", "Pd2": "4 Al at 2.60 Å, 4 In at 2.89 Å and 5 Pd (1 at 2.91 and 4 at 3.09 Å)", "In": "8 Pd at 2.89 Å and 4 In at 3.09 Å", "Al": "8 Pd (4 at 2.60 and 4 at 2.66 Å) and 5 Al (1 at 3.02 and 4 at 3.09 Å)"}, "shortest_distances_of_other_pairs_Å": {"In–Al": 3.3}, "lowest_mixture_of_other_formulas": [{"formula": "PdAl", "space_group": "P2_13", "share_of_atoms": 0.667, "formation_energy_eV_per_atom": -0.926, "structure_is_from": "the Materials Project"}, {"formula": "Pd13In9", "space_group": "P-3m1", "share_of_atoms": 0.175, "formation_energy_eV_per_atom": -0.588, "structure_is_by_analogy": true}, {"formula": "Pd2In3", "space_group": "P-3m1", "share_of_atoms": 0.159, "formation_energy_eV_per_atom": -0.556, "structure_is_from": "the Materials Project"}], "energy_above_that_mixture_meV_per_atom": 17}, "structure": {"cell": {"a": 3.091, "c": 9.61}, "sites": [["Pd", "1a", 0, 0, 0], ["Pd", "2g", 0, 0, 0.303], ["In", "1d", 0.5, 0.5, 0.5], ["Al", "2h", 0.5, 0.5, 0.157]], "relaxed_in": "r²SCAN", "before_relaxation": {"source": "a calculated one from the Alexandria database", "space_group": "P4/mmm", "cell": {"a": 3.135, "c": 9.594}, "sites": [["Pd", "1a", 0, 0, 0], ["Pd", "2g", 0, 0, 0.3027], ["In", "1d", 0.5, 0.5, 0.5], ["Al", "2h", 0.5, 0.5, 0.157]]}}, "notes_on_the_results": {"notes": ["The relaxed crystal is itself among the listed phases, one from Alexandria.", "No lower state came from starting with parallel spins."]}, "run_times": {"relaxation_and_ground_state": ["The learned potential PET-MAD, first guess at the structure, which DFT may not use (6 atoms): 12 s on 4 vCPUs (Intel Xeon).", "r²SCAN single point, 5 runs (6 atoms): from 5 s (384 k-points, light settings) to 11 s (968 k-points) on 4 vCPUs (AMD EPYC), summing to 40 s.", "r²SCAN relaxation (6 atoms, 392 k-points, 5 steps): 11 s on 4 vCPUs (AMD EPYC).", "r²SCAN single point with band energies (6 atoms, 486 k-points, bands at 234 k-points): 13 s on 4 vCPUs (AMD EPYC).", "Together these used 5.1 vCPU-minutes."]}}